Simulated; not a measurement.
{"formula": "FePTe", "space_group": "P2_1/c", "property": "relaxed structure and formation energy", "method": {"name": "r²SCAN", "program": "dft", "known_error": "On compounds other than oxides and halides in our tests, it missed measured formation enthalpies by 0.06 eV per atom and volumes by 1.6% on average. Its competing phases and elements may have used any of our builds. Put on one zero, their energies agreed within 0.13 meV per atom in nine of ten, but about one magnetic run in fifty ended in another state."}, "notes": ["The values with spin–orbit coupling rest on a further run, with no atom moved. All the others leave it out.", "The hull is built from a list of measured and predicted phases of these elements, in the same method. Most of those were relaxed by a learned potential and then loosely by DFT, which in a few left the potential's cell as it was.", "In our tests the cohesive energies of 22 transition metals missed by 0.4 eV per atom on average, and a compound carries its elements' errors in proportion.", "Our list of phases has no other structure of this formula, so none was compared."], "caution": "Some of these results are doubtful; see the notes after them.", "structure": {"cell": {"a": 6.048, "b": 5.938, "c": 6.032, "beta": 113.32}, "sites": [["Fe", "4e", 0.2956, 0.0172, 0.2959], ["P", "4e", 0.361, 0.1459, 0.6624], ["Te", "4e", 0.1563, 0.6246, 0.3602]], "relaxed_in": "r²SCAN", "before_relaxation": {"source": "a guess, made by putting other elements into a known structure and scaling its cell", "space_group": "P2_1/c", "cell": {"a": 6.034, "b": 6.01, "c": 6.107, "beta": 112.69}, "sites": [["Fe", "4e", 0.2359, 0.0091, 0.2122], ["P", "4e", 0.3586, 0.1346, 0.6183], ["Te", "4e", 0.1617, 0.6287, 0.315]]}}, "values": {"formation_energy_eV_per_atom": -0.226, "energy_above_hull_meV_per_atom": 74, "cohesive_energy_eV_per_atom": 3.67, "band_gap_eV": 1.04, "gap_is_direct": false, "least_direct_gap_eV": 1.08, "density_g_per_cm3": 7.16, "volume_Å3_per_atom": 16.58, "magnetic_order": "none", "formation_energy_with_spin_orbit_eV_per_atom": -0.221, "band_gap_with_spin_orbit_eV": 1.02, "least_direct_gap_with_spin_orbit_eV": 1.08, "dimensions_of_bonding": 3, "is_polar": false, "nearest_neighbours_Å": {"Fe–P": 2.21, "Fe–Te": 2.56}, "neighbours": {"Fe": "3 P (1 at 2.21, 1 at 2.22 and 1 at 2.25 Å), 3 Te (2 at 2.56 and 1 at 2.59 Å) and 1 Fe at 2.72 Å [FeP₃Te₃ octahedron, angles 81 to 104°]", "P": "3 Fe (1 at 2.21, 1 at 2.22 and 1 at 2.25 Å) and 1 Te at 2.59 Å", "Te": "3 Fe (2 at 2.56 and 1 at 2.59 Å) and 1 P at 2.59 Å"}, "lowest_mixture_of_other_formulas": [{"formula": "FeP", "space_group": "Pnma", "share_of_atoms": 0.667, "formation_energy_eV_per_atom": -0.45, "structure_is_from": "the Materials Project"}, {"formula": "Te", "share_of_atoms": 0.333}], "energy_above_that_mixture_meV_per_atom": 74}, "notes_on_the_results": {"notes": ["DFT reaches this structure both by itself and after a learned potential has taken the relaxation's first steps. No distortion of lower symmetry was looked for, except any that an order of spins or orbitals brings, so the crystal may be unstable against one.", "The crystal's relaxation moved far from the starting structure.", "Through its 3 P, Fe shares an edge with 1 Fe, and corners with 4 Fe (Fe–P–Fe 130 to 132°). That count leaves out Te.", "The formation energy is relative to ferromagnetic bcc Fe, black P (measured enthalpies usually start from red P or else from white P, which lies higher) and trigonal Te.", "The relaxed crystal is itself among the listed phases, one built by analogy with a form of FeAsTe.", "No moments survive from a start with parallel spins.", "The band gap is indirect, from the zone-boundary point k = (0.5, 0, 0) to the zone-boundary point k = (0.5, 0.5, −0.5). The least direct gap lies at the zone-boundary point k = (0.5, 0, 0). Here k is in the reciprocal axes of the conventional cell.", "Without spin–orbit coupling, a narrow gap in r²SCAN of a compound of Sb, Te, Hg or Tl can be too wide as well as too narrow."]}, "run_times": {"relaxation_and_ground_state": ["The learned potential PET-OMat, first guess at the structure, which DFT may not use (12 atoms): 13 s on 4 vCPUs (AMD EPYC).", "r²SCAN single point, 4 runs (12 atoms): from 8 s (36 k-points) to 19 s (192 k-points) on 4 vCPUs (AMD EPYC), summing to 62 s.", "r²SCAN relaxation, 2 runs (12 atoms, 48 k-points): 18 s (7 steps) and 31 s (12 steps) on 4 vCPUs (AMD EPYC).", "r²SCAN single point with band energies (12 atoms, 48 k-points, bands at 86 k-points): 7 s on 16 vCPUs (AMD EPYC).", "r²SCAN single point with band energies (12 atoms, 48 k-points, bands at 18 k-points): 10 s on 4 vCPUs (AMD EPYC).", "r²SCAN+SOC single point with band energies (12 atoms, 36 k-points, bands at 12 k-points): 10 s on 16 vCPUs (AMD EPYC).", "Together these used 13 vCPU-minutes."]}}